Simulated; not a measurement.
{"material": "amorphous SiO₂/largely crystalline HfO₂ with an oxide layer of 75% Ba and 25% Dy", "family": "dipole layers between amorphous silica and largely crystalline hafnia", "design": {"dopant": "Ba", "codopant": "Dy", "share": 25}, "added_cations_1e14_per_cm2": {"Ba": 5.44, "Dy": 1.81}, "method": "Learned potentials made this structure. NEP89 quenched the two films, and PET-MAD relaxed them, and then, with every mass set to 25 u, melted the middle of the stack at 5000 K, held it at 3200 K for 4.5 ps, cooled it to 1400 K in 9 ps and then to 100 K, and relaxed it. r²SCAN in our DFT code at 500 eV (PAW, Γ point, dipole correction) then relaxed it for up to 12 steps, towards 0.12 eV/Å. Atoms tagged 0 stayed where the potentials put them, and those tagged 2 moved as one body. The undoped stacks' and crystalline oxides' values were calculated beforehand in our DFT code, with the same PAW files. A threshold shift is the vacuum step of a blank, which is the same stack with a layer of HfO₂, less this stack's. The learned potential is poor for open 4f shells, so it melted Y in place of Dy, and only the DFT relaxation tells the two apart. There Dy is trivalent, with its 4f electrons held in the core, so their levels are left out of the gap.", "check_against_measurements": "This method missed its check: for six elements, differences between mean shifts were 0.32 V off, where 0.25 was allowed and predicting no change gives 0.44. That supports a large change's direction, and not its size. The other quantities are unchecked. No measured shift was compared for Ba. Measured with Dy alone, in other stacks: about −0.25 V from a 1 nm cap, of which an unknown share reached the interface (Van Elshocht et al., Journal of Vacuum Science and Technology B 27, 209, 2009).", "limits": "There is no silicon channel, gate metal or fixed charge, and the layer was put at the interface by hand. The potentials have no explicit long-range electrostatics. PET-MAD's energies favour large dipoles more than r²SCAN's do, so it probably exaggerates differences between layers. The slab's free faces can set its gap. The melt's height is fixed by an assumed volume for each oxide, which the added thickness mostly repeats.", "note": "This is one small glass. Its step scatters from glass to glass by 0.6 to 1.2 V, depending on the layer, so only the mean of many is a prediction. A state's shares are as our DFT code divides it among the atoms, and another division would give other shares.", "caution": "Some of these results are doubtful; see the notes after them.", "zero_of_the_shifts": "The blank only adds HfO₂ to HfO₂, which should shift nothing, yet its vacuum step lies 0.26 ± 0.05 V from that of the stack with no layer, for an unknown cause. So the zero of these shifts is unsure by about that much, and those from the blank were mostly more negative than the measured ones.", "threshold_shift_of_all_cells_V": {"mean": -1.202, "standard_error": 0.08, "cells": 128, "mean_from_the_stack_with_no_layer": -0.937}, "r2SCAN": {"vacuum_step_hafnia_less_silica_eV": -0.166, "slab_gap_eV": 3.798, "highest_filled_state_shares": {"Si": 0.0, "O": 0.92, "Hf": 0.04, "Ba": 0.03, "Dy": 0.01}, "lowest_empty_state_shares": {"Si": 0.27, "O": 0.67, "Hf": 0.0, "Ba": 0.05, "Dy": 0.0}, "threshold_shift_V": -1.461, "largest_force_left_eV_per_angstrom": 0.211, "dopants": {"Ba": {"effective_coordination_number": 5.57, "oxygen_bond_angstrom": 2.694, "share_of_its_oxygens_on_Si": 0.62, "share_of_its_oxygens_on_Hf": 0.38}, "Dy": {"effective_coordination_number": 5.61, "oxygen_bond_angstrom": 2.289, "share_of_its_oxygens_on_Si": 0.55, "share_of_its_oxygens_on_Hf": 0.55}}, "Si_O_Si_bridges": 42, "oxygens_on_one_Si": 12, "O_O_bonds": 0}, "structure_from_the_learned_potentials": {"cell_angstrom": [10.5, 10.5, 30.0], "elements": "Si Si O O Si O O Si O Si Si Si O O O O Si Si O O O O Si O O O O O Si O Si O O O O O Si O Si O Si O O O O O O O O O Si O Si Si Si Si O Si O O O O O Si Si O O O O O O Si O O O O O O Hf O O O O O Hf O O Hf O Hf O O Hf O O O Hf Hf O Hf Hf O O Hf O O O O Hf Hf O Hf Hf Hf O O O O Hf O O O O O O O Hf O Hf Hf O O Hf O O O O Hf Hf Hf O Hf O O O Ba Ba Dy Dy Ba O Ba O Ba O O Ba O O O O", "tags": "10011110111001011101001010100101101010011100011111101000111000010011101011221221211222222111112112122221121222212121111222111111212221212121112211111111111111111", "positions_angstrom": [[5.499, 9.331, 16.233], [10.06, 7.42, 6.492], [2.42, 7.739, 7.631], [3.311, 8.007, 9.987], [1.725, 1.348, 12.39], [0.694, 3.658, 9.609], [6.644, 4.718, 10.762], [6.4, 3.985, 7.039], [5.416, 2.4, 10.565], [4.382, 2.58, 13.568], [8.619, 2.695, 14.599], [7.18, 6.887, 6.186], [9.618, 8.591, 7.544], [3.229, 1.786, 12.785], [2.889, 2.609, 8.555], [0.89, 9.107, 9.827], [0.577, 4.108, 13.29], [7.864, 4.138, 9.785], [6.654, 5.325, 6.096], [0.229, 5.027, 11.996], [2.307, 5.9, 5.835], [6.117, 7.909, 5.455], [5.251, 3.899, 11.115], [0.992, 3.598, 7.029], [4.117, 4.537, 10.159], [8.722, 7.001, 5.626], [0.971, 6.432, 10.005], [6.251, 1.048, 8.603], [8.091, 9.01, 7.909], [6.336, 8.541, 15.018], [3.432, 8.661, 8.481], [1.776, 0.845, 10.816], [9.295, 1.475, 15.403], [0.709, 1.144, 8.476], [7.995, 2.536, 10.043], [4.889, 4.062, 7.608], [0.209, 5.03, 10.391], [2.571, 5.163, 8.309], [4.986, 8.916, 6.08], [1.538, 8.006, 12.12], [1.53, 0.066, 9.419], [1.112, 0.229, 13.327], [0.806, 8.001, 5.588], [0.138, 6.085, 7.253], [6.625, 2.439, 6.458], [5.636, 1.525, 13.584], [6.916, 0.539, 11.339], [6.44, 0.108, 16.857], [0.81, 2.663, 12.551], [9.105, 5.115, 10.023], [7.634, 8.674, 14.081], [2.778, 10.134, 8.474], [1.696, 7.795, 10.577], [1.266, 2.675, 8.364], [3.678, 4.028, 8.675], [6.469, 0.862, 6.978], [7.59, 7.895, 12.678], [7.018, 1.048, 12.918], [4.846, 3.898, 12.664], [7.447, 4.266, 8.238], [7.717, 10.283, 6.922], [4.834, 8.659, 7.687], [3.55, 8.438, 5.394], [6.696, 1.536, 10.07], [1.484, 5.181, 7.083], [7.299, 7.582, 7.672], [1.718, 4.627, 14.242], [7.921, 9.286, 9.468], [7.4, 3.302, 15.429], [5.354, 0.035, 6.053], [9.081, 8.587, 14.811], [2.321, 7.546, 6.016], [2.701, 9.643, 18.874], [5.554, 4.377, 17.36], [3.674, 4.314, 24.555], [6.12, 7.808, 24.603], [7.741, 0.845, 20.986], [6.439, 6.056, 22.791], [7.556, 0.808, 23.07], [1.432, 7.554, 16.88], [3.718, 6.053, 22.594], [8.112, 7.808, 20.739], [2.927, 7.773, 20.837], [8.973, 9.556, 22.594], [7.557, 4.307, 23.077], [8.927, 7.808, 24.551], [3.673, 0.809, 24.546], [2.308, 7.805, 23.072], [6.115, 0.804, 24.596], [1.187, 4.206, 19.137], [4.122, 9.892, 15.673], [0.461, 0.168, 17.357], [9.127, 9.674, 20.506], [7.761, 4.329, 20.947], [8.921, 0.81, 24.547], [5.699, 9.286, 19.663], [1.632, 7.764, 18.783], [10.221, 6.056, 24.18], [10.253, 4.236, 20.655], [2.308, 4.307, 23.077], [4.973, 9.554, 24.174], [6.438, 2.558, 22.788], [1.193, 9.557, 22.792], [6.466, 4.399, 19.076], [7.547, 2.574, 18.966], [6.118, 4.303, 24.606], [10.419, 2.528, 18.829], [8.967, 2.561, 22.594], [4.97, 6.055, 24.182], [2.305, 0.808, 23.075], [3.718, 2.564, 22.596], [9.088, 5.912, 20.442], [7.559, 7.806, 23.076], [3.83, 2.432, 20.333], [1.189, 6.056, 22.785], [10.264, 0.866, 20.678], [5.394, 8.1, 17.309], [0.212, 6.324, 19.314], [9.085, 2.565, 20.379], [8.925, 4.314, 24.552], [3.721, 9.554, 22.59], [1.188, 2.557, 22.785], [2.513, 0.758, 20.93], [5.615, 6.381, 19.597], [2.533, 4.26, 20.898], [7.965, 5.78, 18.752], [1.129, 0.696, 19.155], [8.137, 10.088, 18.835], [10.22, 9.556, 24.181], [3.9, 5.87, 20.483], [0.87, 7.804, 24.602], [0.864, 0.808, 24.604], [4.97, 2.557, 24.181], [5.01, 4.082, 20.45], [0.868, 4.304, 24.602], [5.023, 1.983, 18.595], [3.677, 7.807, 24.545], [3.874, 9.654, 20.486], [10.219, 2.557, 24.179], [6.845, 7.814, 18.676], [5.043, 0.874, 20.837], [6.447, 0.731, 19.331], [6.444, 9.555, 22.783], [8.967, 6.058, 22.594], [7.617, 10.284, 13.663], [9.713, 9.496, 11.939], [1.251, 2.254, 15.954], [8.942, 10.052, 16.684], [5.729, 2.389, 16.456], [2.078, 8.861, 14.731], [1.093, 4.471, 17.204], [9.614, 6.067, 16.426], [8.108, 2.226, 13.068], [3.356, 5.477, 16.279], [0.289, 9.072, 19.652], [9.736, 3.885, 14.264], [6.409, 7.612, 10.559], [8.302, 8.019, 17.386], [2.783, 5.946, 18.849], [4.066, 2.949, 15.087], [2.389, 2.431, 18.89]]}, "structure_after_r2SCAN": {"cell_angstrom": [10.5, 10.5, 30.0], "elements": "Si Si O O Si O O Si O Si Si Si O O O O Si Si O O O O Si O O O O O Si O Si O O O O O Si O Si O Si O O O O O O O O O Si O Si Si Si Si O Si O O O O O Si Si O O O O O O Si O O O O O O Hf O O O O O Hf O O Hf O Hf O O Hf O O O Hf Hf O Hf Hf O O Hf O O O O Hf Hf O Hf Hf Hf O O O O Hf O O O O O O O Hf O Hf Hf O O Hf O O O O Hf Hf Hf O Hf O O O Ba Ba Dy Dy Ba O Ba O Ba O O Ba O O O O", "tags": "10011110111001011101001010100101101010011100011111101000111000010011101011221221211222222111112112122221121222212121111222111111212221212121112211111111111111111", "positions_angstrom": [[5.864, 8.769, 16.093], [10.06, 7.42, 6.492], [2.42, 7.739, 7.631], [3.33, 7.975, 9.966], [2.062, 1.207, 12.344], [0.711, 3.615, 9.62], [6.678, 4.738, 10.737], [6.4, 3.985, 7.039], [5.485, 2.432, 10.511], [4.575, 2.406, 13.411], [8.887, 2.036, 14.521], [7.18, 6.887, 6.186], [9.618, 8.591, 7.544], [3.577, 1.722, 12.358], [2.889, 2.609, 8.555], [0.9, 9.027, 9.831], [0.643, 3.863, 13.324], [7.892, 4.139, 9.778], [6.654, 5.325, 6.096], [0.134, 4.726, 12.036], [2.307, 5.9, 5.835], [6.117, 7.909, 5.455], [5.303, 3.908, 11.093], [0.992, 3.598, 7.029], [4.125, 4.524, 10.169], [8.722, 7.001, 5.626], [1.017, 6.337, 10.136], [6.251, 1.048, 8.603], [8.091, 9.01, 7.909], [6.505, 7.935, 14.793], [3.432, 8.661, 8.481], [1.761, 0.719, 10.814], [9.696, 0.766, 15.085], [0.709, 1.144, 8.476], [8.038, 2.533, 10.04], [4.889, 4.062, 7.608], [0.211, 4.947, 10.451], [2.571, 5.163, 8.309], [4.986, 8.916, 6.08], [1.689, 7.97, 12.15], [1.492, 0.007, 9.397], [1.751, 0.094, 13.425], [0.806, 8.001, 5.588], [0.138, 6.085, 7.253], [6.625, 2.439, 6.458], [5.841, 1.388, 13.498], [6.867, 0.424, 11.204], [6.911, -0.558, 16.695], [1.114, 2.468, 12.632], [9.145, 5.103, 9.985], [7.776, 8.238, 13.855], [2.778, 10.134, 8.474], [1.738, 7.744, 10.6], [1.266, 2.675, 8.364], [3.678, 4.028, 8.675], [6.469, 0.862, 6.978], [7.874, 7.473, 12.467], [7.114, 0.719, 12.79], [5.01, 3.837, 12.681], [7.447, 4.266, 8.238], [7.717, 10.283, 6.922], [4.834, 8.659, 7.687], [3.55, 8.438, 5.394], [6.739, 1.532, 10.043], [1.484, 5.181, 7.083], [7.299, 7.582, 7.672], [1.664, 4.618, 14.251], [7.931, 9.321, 9.441], [7.626, 2.375, 15.415], [5.354, 0.035, 6.053], [9.231, 8.365, 14.561], [2.321, 7.546, 6.016], [3.07, 8.881, 18.679], [5.786, 3.527, 17.185], [4.059, 3.527, 24.345], [6.504, 7.021, 24.393], [8.132, 0.064, 20.775], [6.824, 5.269, 22.581], [7.94, 0.022, 22.861], [1.859, 6.88, 16.772], [4.103, 5.266, 22.385], [8.471, 7.03, 20.53], [3.302, 7.003, 20.624], [9.357, 8.769, 22.384], [7.941, 3.52, 22.867], [9.311, 7.022, 24.342], [4.057, 0.022, 24.336], [2.692, 7.018, 22.863], [6.499, 0.017, 24.386], [1.557, 3.463, 18.989], [4.588, 9.638, 15.634], [0.858, -0.57, 17.094], [9.492, 8.903, 20.323], [8.117, 3.565, 20.717], [9.305, 0.024, 24.337], [6.057, 8.517, 19.484], [2.014, 7.006, 18.69], [10.605, 5.269, 23.97], [10.607, 3.47, 20.456], [2.692, 3.521, 22.867], [5.357, 8.767, 23.964], [6.822, 1.772, 22.579], [1.577, 8.77, 22.583], [6.836, 3.646, 18.808], [7.884, 1.795, 18.78], [6.503, 3.516, 24.396], [10.758, 1.766, 18.601], [9.351, 1.775, 22.385], [5.354, 5.268, 23.972], [2.689, 0.021, 22.865], [4.102, 1.777, 22.386], [9.418, 5.144, 20.233], [7.944, 7.019, 22.866], [4.191, 1.658, 20.125], [1.573, 5.269, 22.576], [10.632, 0.102, 20.447], [5.687, 7.512, 17.112], [0.563, 5.59, 19.161], [9.442, 1.799, 20.169], [9.309, 3.527, 24.342], [4.105, 8.767, 22.38], [1.572, 1.77, 22.575], [2.883, -0.011, 20.709], [5.967, 5.626, 19.306], [2.924, 3.476, 20.699], [8.333, 5.053, 18.506], [1.501, -0.07, 18.943], [8.44, 9.206, 18.67], [10.604, 8.769, 23.972], [4.306, 5.084, 20.279], [1.254, 7.017, 24.392], [1.248, 0.021, 24.394], [5.354, 1.77, 23.972], [5.392, 3.299, 20.186], [1.252, 3.517, 24.393], [5.303, 1.105, 18.374], [4.061, 7.02, 24.335], [4.253, 8.896, 20.289], [10.603, 1.77, 23.97], [7.22, 7.103, 18.441], [5.427, 0.12, 20.659], [6.803, -0.027, 19.144], [6.828, 8.768, 22.573], [9.351, 5.272, 22.384], [7.434, 9.819, 13.427], [10.06, 9.576, 12.306], [1.524, 1.664, 15.852], [9.233, 9.431, 16.539], [5.788, 1.538, 16.224], [2.402, 8.555, 14.899], [1.461, 3.8, 17.077], [10.106, 5.444, 16.276], [8.411, 1.663, 12.946], [3.711, 4.949, 16.139], [0.641, 8.335, 19.425], [9.868, 3.366, 14.296], [6.474, 7.674, 10.544], [8.557, 7.328, 17.026], [3.134, 5.167, 18.697], [4.105, 2.53, 14.923], [2.729, 1.679, 18.686]]}, "notes_on_the_results": {"known_limit": "Where our DFT code holds a lanthanide's 4f shell in the core, it uses pslibrary's PAW files with an added f projector. That projector was set by agreement with VASP, so a repeat in VASP isn't wholly independent. "}, "run_times": ["melt and quench of 2 cells with the learned potential PET-MAD, 64 runs (161 atoms): 2,192 to 5,043 s each on 4 vCPUs (AMD EPYC, Intel Xeon).", "r²SCAN relaxation in our DFT code, 128 runs (161 atoms): 113 to 1,314 s each on 16 vCPUs (AMD EPYC, Intel Xeon).", "HSE06 single point in our DFT code, 4 runs (161 atoms): 537 to 1,134 s each on 16 vCPUs (AMD EPYC, Intel Xeon)."]}